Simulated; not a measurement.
{"series": "CHCHCHC(CH)CHC* + O* → CCHCHC(CH)CHC* + OH*, on the clean faces of conductors", "what_changes": "the face", "about": "These values are gathered from the members' own records, and the series may have further members that aren't given here. A pair of members is compared in the methods that have both. The methods disagree on it if two put it in opposite orders, each by more than any stated margin, and it's otherwise too close to tell if one is within that margin. Signs are counted likewise. A percentage is null where the mean size is within the margin. Agreement between methods doesn't show that they're right.", "quantities": [{"quantity": "the reaction's energy, in eV", "methods_and_checks": ["Plane-wave PAW DFT. rev-vdW-DF2 made the structures and vibrations, from starts that learned potentials proposed, and r²SCAN+rVV10, optB88-vdW and RPBE are single points on those structures. optB88-vdW is close kin to rev-vdW-DF2, so their agreement shows little, and RPBE has no dispersion, so it binds large fragments too weakly. A star marks what is adsorbed. Each fragment is alone in its cell on a clean face, where a film that grows is crowded and rough. Energies are electronic, with no zero-point energy unless they say so. Against 9 binding energies of H, O and small molecules on Ru, Rh and Ir, derived from measurements, the mean absolute error was 0.33 eV (29% of the mean size) in rev-vdW-DF2, 0.49 (43%) in r²SCAN+rVV10, 0.33 (29%) in optB88-vdW and 0.29 (25%) in RPBE. In rev-vdW-DF2, all of them were too strong. RPBE's error is mostly that of NH₃ and two alkanes, which it binds too weakly or not at all. In rev-vdW-DF2, 7 differences between them of over 0.2 eV (0.61 on average) were 25% off, and 100% had the right sign. So rev-vdW-DF2 missed our pass mark (0.2 eV and 25%, with differences under 50% off and 85% right in sign). Trends between faces are barely tested. No measured case had a halogen, a precursor or a large ligand, or was on Mo or a compound."], "members": [{"member": "Rh(111)", "rev-vdW-DF2": 0.15, "r²SCAN+rVV10": 0.08, "optB88-vdW": 0.18, "RPBE": 0.2}, {"member": "Ru(0001)", "rev-vdW-DF2": 0.39, "r²SCAN+rVV10": 0.43, "optB88-vdW": 0.38, "RPBE": 0.34}], "agreement": {"margin": 0.05, "all methods but RPBE": {"on_each_member's_sign": {"agree": 2, "disagree": 0}, "on_each_pair's_order": {"agree": 1, "disagree": 0}}, "all methods": {"on_each_member's_sign": {"agree": 2, "disagree": 0}, "on_each_pair's_order": {"agree": 1, "disagree": 0}}, "r²SCAN+rVV10 against rev-vdW-DF2": {"on_each_member's_sign": {"agree": 2, "disagree": 0}, "on_each_pair's_order": {"agree": 1, "disagree": 0}, "mean_difference": -0.015, "mean_absolute_difference_as_percent_of_the_mean_size": 20.4, "mean_absolute_difference_in_changes_between_members_as_percent_of_their_mean_size": 45.8}, "optB88-vdW against rev-vdW-DF2": {"on_each_member's_sign": {"agree": 2, "disagree": 0}, "on_each_pair's_order": {"agree": 1, "disagree": 0}, "mean_difference": 0.01, "mean_absolute_difference_as_percent_of_the_mean_size": 7.4, "mean_absolute_difference_in_changes_between_members_as_percent_of_their_mean_size": 16.7}, "RPBE against rev-vdW-DF2": {"on_each_member's_sign": {"agree": 2, "disagree": 0}, "on_each_pair's_order": {"agree": 1, "disagree": 0}, "mean_difference": 0.0, "mean_absolute_difference_as_percent_of_the_mean_size": 18.5, "mean_absolute_difference_in_changes_between_members_as_percent_of_their_mean_size": 41.7}}}, {"quantity": "the barrier, as the rise from the reactants to the highest of them, the top and the products, in eV", "methods_and_checks": ["Plane-wave PAW DFT. rev-vdW-DF2 made the structures and vibrations, from starts that learned potentials proposed, and r²SCAN+rVV10, optB88-vdW and RPBE are single points on those structures. optB88-vdW is close kin to rev-vdW-DF2, so their agreement shows little, and RPBE has no dispersion, so it binds large fragments too weakly. A star marks what is adsorbed. Each fragment is alone in its cell on a clean face, where a film that grows is crowded and rough. Energies are electronic, with no zero-point energy unless they say so. Against 15 barriers of small molecules on Ru, Rh, Ir and NiAl, derived from measurements (three are those of functionals that match molecular beams, one of them RPBE), the mean absolute error was 0.41 eV (46% of the mean size) in rev-vdW-DF2, 0.50 (55%) in r²SCAN+rVV10, 0.35 (39%) in optB88-vdW and 0.16 (18%) in RPBE. On average rev-vdW-DF2 put the 7 from the gas 0.56 eV (77%) too low, the 5 splittings on the surface 0.29 eV (31%) too low and the 3 recombinations 0.28 eV (22%) too high. In rev-vdW-DF2, 29 differences between them of over 0.2 eV (0.87 on average) were 58% off, and 86% had the right sign. So rev-vdW-DF2 missed our pass mark (0.2 eV and 25%, with differences under 50% off and 85% right in sign). RPBE met it. Trends between faces are barely tested. No measured case had a halogen, a precursor or a large ligand, or was on Mo or a silicide."], "members": [{"member": "Rh(111)", "rev-vdW-DF2": 1.46, "r²SCAN+rVV10": 1.54, "optB88-vdW": 1.51, "RPBE": 1.5}, {"member": "Ru(0001)", "rev-vdW-DF2": 1.54, "r²SCAN+rVV10": 1.67, "optB88-vdW": 1.59, "RPBE": 1.55}], "agreement": {"margin": 0.05, "all methods but RPBE": {"on_each_member's_sign": {"agree": 2, "disagree": 0}, "on_each_pair's_order": {"agree": 1, "disagree": 0}}, "all methods": {"on_each_member's_sign": {"agree": 2, "disagree": 0}, "on_each_pair's_order": {"agree": 0, "disagree": 0, "too_close_to_tell": 1}}, "r²SCAN+rVV10 against rev-vdW-DF2": {"on_each_member's_sign": {"agree": 2, "disagree": 0}, "on_each_pair's_order": {"agree": 1, "disagree": 0}, "mean_difference": 0.105, "mean_absolute_difference_as_percent_of_the_mean_size": 7.0, "mean_absolute_difference_in_changes_between_members_as_percent_of_their_mean_size": 62.5}, "optB88-vdW against rev-vdW-DF2": {"on_each_member's_sign": {"agree": 2, "disagree": 0}, "on_each_pair's_order": {"agree": 1, "disagree": 0}, "mean_difference": 0.05, "mean_absolute_difference_as_percent_of_the_mean_size": 3.3, "mean_absolute_difference_in_changes_between_members_as_percent_of_their_mean_size": 0.0}, "RPBE against rev-vdW-DF2": {"on_each_member's_sign": {"agree": 2, "disagree": 0}, "on_each_pair's_order": {"agree": 0, "disagree": 0, "too_close_to_tell": 1}, "mean_difference": 0.025, "mean_absolute_difference_as_percent_of_the_mean_size": 1.7, "mean_absolute_difference_in_changes_between_members_as_percent_of_their_mean_size": 37.5}}}]}